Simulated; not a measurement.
{"formula": "GdGaO3", "space_group": "R-3c", "property": "magnetocrystalline anisotropy and orbital moments", "method": {"name": "r²SCAN with spin–orbit coupling, in the projected form, by second variation, and then self-consistently", "program": "dft", "known_error": "On insulators of Gd and Eu in our tests, the results that passed our checks missed the measured anisotropy by up to 0.4 meV for each such atom. r²SCAN has no unique form for spins that can tilt. On 60 random magnets with small cells, in the DFT code but with older PAW data and coarser k-meshes, the spin–orbit part in its multicollinear form, which we trust less, differed from the projected form's by a median of 21%, and had the other sign for 6."}, "notes": ["In the calculated order, spins are opposed in all of the Gd–Gd pairs at 3.82 Å and in none at 5.35 Å. The real crystal's pattern can be another.", "A half-filled f shell has next to no orbital moment, so its own anisotropy is small. In our tests on gadolinium and on compounds of it and of europium, the results that passed our checks missed the measured anisotropy by up to 0.4 meV for each such atom in insulators, in r²SCAN, and by up to 1.8 in metals, in PBEsol.", "The anisotropy is for 0 K, and includes the dipolar energy. We haven't tested the orbital moments against measurements.", "The remaining notes are on the crystal's structure and ground state.", "The gap in r²SCAN is typically 20 to 30% too narrow, by our tests.", "r²SCAN can choose the wrong magnetic order, or give one to a crystal that really has none."], "caution": "Some of these results are doubtful; see the notes after them.", "values": {"anisotropy_constant_MJ_per_m3": 0.13, "anisotropy_energy_meV_per_magnetic_atom": 0.045, "easy_axis": "c", "direction_is_clear_of_the_known_error": false, "orbital_moments_μB": {"spins along c": {"Gd": 0.014}, "spins along a": {"Gd": 0.014}}}, "structure": {"cell": {"a": 5.455, "c": 12.976}, "sites": [["Gd", "6a", 0, 0, 0.25], ["Ga", "6b", 0, 0, 0], ["O", "18e", 0.4154, 0, 0.25]], "relaxed_in": "r²SCAN", "starting_structure": "a calculated one from the Alexandria database"}, "ground_state": {"method": "r²SCAN", "program": "dft", "energy_above_hull_meV_per_atom": 63, "magnetic_order": "antiferromagnetic"}, "notes_on_the_results": {"notes": ["Spin–orbit coupling is added to the collinear state by second variation, and then self-consistently. In r²SCAN the spin moments within atomic spheres are Gd ±6.85 μB. Without spin–orbit coupling, and on a rough k-mesh, the gap is about 4.5 eV. With the coupling, the narrowest in the self-consistent runs is 4.30 eV.", "The easy axis comes out as c. Spins at right angles to it, along a, cost 0.045 meV per magnetic atom more, so K = 0.130 MJ/m³, to within about 0.003 from the k-points and their smearing. K is less than semilocal functionals can miss by for half-filled f shells, so which direction is easier isn't settled.", "In meV per magnetic atom, the energy along a less that along c is made of +0.045 from spin–orbit coupling in second variation, −0.004 from making it self-consistent and +0.004 from the dipolar fields between the atoms (without a sample's shape). Half the change in each element's spin–orbit energy is Gd +0.019, Ga −0.002, O +0.002. That splits what two elements cause together equally between them, and would add up to the first part if second order were exact. Here the shares add up to +0.019, which is far from it, so they are at best a rough guide to which element causes the anisotropy.", "Orbital moments are means over a site's atoms, projected on orthogonalised (Löwdin) atomic orbitals, in second variation, and positive where parallel to the atom's spin.", "The dipolar part is summed over the spin density of the run without spin–orbit coupling. It leaves out each atom's field on itself, taking an atom to be all the points that lie nearest to it. With touching spheres as the atoms, it would be +0.007 meV per magnetic atom, in place of +0.004.", "In its projected form, r²SCAN sees the spin density only along the direction that is being tested, so a tilt of the spins away from that direction has no exchange field.", "The finest k-mesh has 864 points, with a smearing of 0.05 eV. The directions are compared by their free energies at that smearing. The PAW data and the cutoff, of 594 eV, are the defaults of the DFT code.", "The remaining notes are on the crystal's structure and ground state.", "Another structure of this formula, one from the Materials Project in space group Pnma, lies 38 meV per atom below the crystal."]}, "run_times": {"this_property": ["r²SCAN single point (10 atoms, 108 k-points, spin-polarised): 5 s on 8 vCPUs (AMD EPYC).", "NumPy and SciPy, dipolar sum over the spin density: 2 s on 8 vCPUs (AMD EPYC).", "r²SCAN single point with force-theorem magnetic anisotropy, continued from the converged state (10 atoms, 108 k-points, 864-point k-mesh for the non-self-consistent bands, spin-polarised): 36 s on 8 vCPUs (AMD EPYC).", "r²SCAN+SOC single point, 2 runs (10 atoms, 864 k-points, non-collinear): 65 s to 2.7 min each on 8 vCPUs (AMD EPYC).", "Together these used 36 vCPU-minutes."]}}